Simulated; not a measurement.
{"formula": "KFePdO4", "space_group": "P2/m", "property": "effective masses", "method": {"name": "r²SCAN+U without spin–orbit coupling or phonons, as the bare bands' conductivity masses, averaged over each edge's carriers at 300 K", "program": "The DFT code and BoltzTraP2 26.3.1", "known_error": "We have no test on magnets, whose masses depend strongly on the functional and the U."}, "notes": ["A carrier's mass is the harmonic mean over directions.", "The distance to the next band is the least at one k-point, among the states within 0.1 eV of the edge.", "The moments are held in their order, which a real crystal may have lost at 300 K. Another order, even of nearly the same energy, can halve or double a heavy mass.", "Values are capped at 50 mₑ. A heavier mass is only rough, and the interpolation's noise can make it far too light.", "These masses can depend strongly on the U, and with the same U two codes differed by a quarter in one of our tests. Real carriers in such a crystal may hop as small polarons, which are left out.", "The remaining notes are on the crystal's structure and ground state.", "In our tests on oxides, the gap in r²SCAN with a U missed measured ones by 0.5 eV on average, and was about as often too wide as too narrow.", "r²SCAN+U can choose the wrong magnetic order, or give one to a crystal that really has none."], "caution": "Some of these results are doubtful; see the notes after them.", "structure": {"cell": {"a": 5.227, "b": 3.055, "c": 6.494, "beta": 106.03}, "sites": [["K", "1a", 0, 0, 0], ["Fe", "1g", 0.5, 0, 0.5], ["Pd", "1f", 0, 0.5, 0.5], ["O", "2m", 0.2159, 0, 0.6631], ["O", "2n", 0.2748, 0.5, 0.3341]], "relaxed_in": "r²SCAN+U (U = 2.5 eV on Fe)", "starting_structure": "a calculated one, made by putting other elements into a structure from the Materials Project or the Crystallography Open Database and relaxing it with the learned potential PET-OMat"}, "values": {"electron_mass_mₑ": 2.2, "electron_masses_by_direction_mₑ": {"along a": 1.5, "along b": 1.6, "normal to the ab plane": 20}, "electron_density_of_states_mass_mₑ": 5.9, "effective_density_of_conduction_states_at_300_K_per_cm3": 3.6e+20, "distance_to_the_next_conduction_band_of_its_spin_eV": 0.0, "hole_mass_mₑ": 2.3, "hole_masses_by_direction_mₑ": {"along b": 0.83, "along a": 12, "normal to the ab plane": "over 50"}, "hole_density_of_states_mass_mₑ": 4.8, "effective_density_of_valence_states_at_300_K_per_cm3": 2.6e+20, "distance_to_the_next_valence_band_of_its_spin_eV": 0.48}, "ground_state": {"method": "r²SCAN+U", "program": "dft", "energy_above_hull_meV_per_atom": 0, "magnetic_order": "antiferromagnetic"}, "notes_on_the_results": {"notes": ["Holes: 0.83 mₑ along b, 11.6 along a and 220 normal to the ab plane, with a harmonic mean of 2.31. Their density-of-states mass, with all bands and valleys, is 4.80 mₑ. At the edge's own wavevector, the next band of its spin lies 0.64 eV lower. Among the states within 0.1 eV of the edge, that vertical distance falls to about 0.48 eV.", "The gap of these bands, 1.29 eV, is well under HSE06's, 2.51, but HSE06 can overstate the gaps of such compounds, so either may be the nearer.", "The magnetic cell is twice as large as the crystal's primitive cell. That folds the bands, so the next band can be the same one, brought from another wavevector.", "The remaining notes are on the crystal's structure and ground state.", "The crystal's relaxation began in space group P-1 with 7 atoms in the primitive cell, and ended within 0.03 Å of the higher symmetry of space group P2/m."]}, "run_times": {"this_property": ["r²SCAN+U single point with band energies, 6 runs (14 atoms, 180 k-points, spin-polarised): from 13 s (bands at 1 k-point) to 31 s (bands at 320 k-points) on 16 vCPUs (AMD EPYC), summing to 2.4 min.", "BoltzTraP2, band interpolation and Boltzmann transport (14 atoms, 6 bands, 585 irreducible k-points): 8 s on 4 vCPUs (Intel Xeon).", "Together these used 39 vCPU-minutes."]}}